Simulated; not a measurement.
{"formula": "Ni7Al3", "space_group": "C2/m", "property": "electric field gradients and quadrupole couplings", "method": {"name": "r²SCAN", "program": "our DFT code", "known_error": "In our tests on 74 crystals, none a known magnet or with a U, 83 quadrupole couplings lay typically 10% from the measured ones, but small ones can be far off, and in four salts with nearly degenerate d orbitals Fe's Mössbauer splittings were mostly 1.6 to 3 times too large."}, "notes": ["The gradients are for atoms at rest. Vzz is the tensor's principal value of largest size. A coupling is the size of eQVzz/h, for the isotope's tabulated quadrupole moment Q (Stone, IAEA, INDC(NDS)-0833, 2021). A site's number counts its element's sites in the structure's order.", "The gradient at Ni1, Ni2, Ni3 and Ni4 is less sure than the known error says. In our repeats of gradients over 0.3 × 10²¹ V/m² that passed our other checks, our DFT code's and VASP's sizes differed by over a quarter at 17 of 48 sites of Ni and 12 of 44 of Ir, against 4% of all others.", "The gradients are those of the magnetic state, whose order, uneven filling of the orbitals or slight distortion can give a site a gradient or an asymmetry that the structure's symmetry forbids. Where it makes a site's atoms differ, the largest is given. An NQR line leaves out the hyperfine field of that order, which would split it."], "caution": "Some of these results are doubtful; see the notes after them.", "structure": {"cell": {"a": 12.79, "b": 3.638, "c": 4.961, "beta": 105.58}, "sites": [["Ni", "2a", 0, 0, 0], ["Ni", "4i", 0.2026, 0, 0.6151], ["Ni", "4i", 0.3959, 0, 0.1805], ["Ni", "4i", 0.402, 0, 0.6839], ["Al", "2c", 0, 0, 0.5], ["Al", "4i", 0.1945, 0, 0.1211]], "relaxed_in": "r²SCAN", "starting_structure": "a calculated one from the Open Quantum Materials Database"}, "values": {"sites": {"Ni1": {"Vzz_1e21_V_per_m2": -2.5, "asymmetry": 0.29, "isotope": "61Ni", "quadrupole_coupling_size_MHz": 9.81, "highest_NQR_line_MHz": 4.97}, "Ni2": {"Vzz_1e21_V_per_m2": 2.87, "asymmetry": 0.64, "isotope": "61Ni", "quadrupole_coupling_size_MHz": 11.2, "highest_NQR_line_MHz": 6.0}, "Ni3": {"Vzz_1e21_V_per_m2": -3.67, "asymmetry": 0.53, "isotope": "61Ni", "quadrupole_coupling_size_MHz": 14.4, "highest_NQR_line_MHz": 7.52}, "Ni4": {"Vzz_1e21_V_per_m2": -1.95, "asymmetry": 0.93, "isotope": "61Ni", "quadrupole_coupling_size_MHz": 7.62, "highest_NQR_line_MHz": 4.33}, "Al1": {"Vzz_1e21_V_per_m2": 0.41, "asymmetry": 0.83, "Vzz_axis": "at 36° to its shortest bond (to Ni)", "isotope": "27Al", "quadrupole_coupling_size_MHz": 1.46, "highest_NQR_line_MHz": 0.397}, "Al2": {"Vzz_1e21_V_per_m2": 0.71, "asymmetry": 0.33, "Vzz_axis": "at 59° to its shortest bond (to Ni)", "isotope": "27Al", "quadrupole_coupling_size_MHz": 2.52, "highest_NQR_line_MHz": 0.741}}}, "ground_state": {"method": "r²SCAN", "program": "our DFT code", "energy_above_hull_meV_per_atom": 21, "magnetic_order": "antiferromagnetic", "kind_of_order_is_decided_in_this_method": false}, "notes_on_the_results": {"notes": ["By Löwdin's projections, Al1's p orbital along the axis of Vzz holds 0.82 electrons, and the two across it 0.86 each on average; Al2's p orbital along the axis of Vzz holds 0.81 electrons, and the two across it 0.86 each on average. These counts move charge from anions to cations, so they compare only between sites with like neighbours, and to about 0.03 electron. In our tests an imbalance of under 0.2 electron followed the gradient poorly.", "At Ni1, Ni2, Ni3 and Ni4, a coarser mesh of k-points may change the gradient by up to a quarter, or by 0.04 × 10²¹ V/m² where it is small.", "Where the asymmetry is near 1, Vzz's sign and axis say little.", "The remaining notes are on the crystal's structure and ground state.", "Learned potentials relaxed some other structures of this formula and put them higher, and DFT didn't calculate them, so one may still be lower.", "The magnetic order is undecided, since the lowest states are too close to rank with confidence. Only some starts reach its moments, and DFT often gives such a metal moments that the real one lacks, so this one's may not be real."]}, "run_times": {"this_property": ["Our DFT code, r²SCAN single point with electric field gradients, 2 runs (20 atoms, spin-polarised): 54 s (400 k-points) and 2.4 min (864 k-points) on 16 vCPUs (AMD EPYC).", "Our DFT code, r²SCAN single point (20 atoms, 480 k-points, spin-polarised): 1.8 min on 16 vCPUs (AMD EPYC).", "Together these used 81 vCPU-minutes."]}}